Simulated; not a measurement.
{"material": "amorphous Ta₆₉Si₃₁ oxide", "family": "amorphous high-κ oxides", "design": {"base": "Ta", "second": "Si", "second_percent": 31, "third": null, "third_percent": 0, "fourth": null, "fourth_percent": 0, "nitrogen": 0}, "nominal_atomic_percent": {"O": 70.1, "Si": 9.27, "Ta": 20.63}, "method": "One cell of this glass, which learned potentials quenched from the melt and DFT then relaxed. One cell's values scatter about the glass's. Springs kept the hot anions from pairing. So fast a quench leaves more disorder than a real glass has, and the composition may really crystallise or unmix. VASP then calculated the cells in r²SCAN+rVV10 at one k-point, without spin. A cell counts as relaxed if no force is over 0.15 eV/Å. A learned potential proposes how the ions follow a strain or a field, and directions in which it slides are pinned. That can leave one cell's modulus a fifth too high. The moduli are Voigt's averages, an upper bound. Neighbours are counted within 1.32 times the cation's usual distance to its three nearest anions, and their means are over the cations. The mean bond length averages each kind of bond's median. The formation energy is from the elements' crystals and molecules, whose runs had their own cutoff and k-meshes, with no correction. The electrons' responses are plain r²SCAN's. The spectrum is of independent electrons on a finer mesh, with the empty bands raised by HSE06's shift. Tauc's line is fitted where α is 30,000 to 200,000 per cm, and no gap is given where it ends well below the cells' lowest transitions. The index is at 633 nm, from ε∞ in a finite field, with that spectrum's dispersion.", "check_against_measurements": {"summary": "Against measurements on dense films and bulk glasses of oxides and oxynitrides, this method's mean error, and its root-mean-square error in a change, were: density 1% low and 5% (45 cases); Young's modulus 18% low and 21% (29 cases); index 1% high and 3% (34 cases); dielectric constant κ 3% low and 37% (76 cases); Tauc gap 13% low and 23% (31 cases, and 1 with no value). Over amorphous materials of all sorts, they were 1% high and 2% for 50 bond lengths, and 1% high and 13% for 53 coordination numbers. No formation energy or thermal conductivity was compared.", "properties": {"density": {"bar": "met", "least_change_taken_as_resolved": "12%"}, "Young's modulus": {"bar": "missed, with an error in a change of 21% (23% among films), against a bar of 11% and 64% for predicting no change", "least_change_taken_as_resolved": "26%"}, "refractive index": {"bar": "missed, with an error in a change of 4.1% among films, against a bar of 3.5% and 19% for predicting no change", "least_change_taken_as_resolved": "7%"}, "dielectric constant κ": {"bar": "missed, with an error in a change of 37% (45% among films), against a bar of 15% and 90% for predicting no change", "least_change_taken_as_resolved": "57%"}, "Tauc gap": {"bar": "missed, with an error in a change of 23%, against a bar of 9% and 39% for predicting no change", "least_change_taken_as_resolved": "26%"}, "mean bond length": {"bar": "missed, with an error in a change of 2.7% among films, against a bar of 2% and 22% for predicting no change", "least_change_taken_as_resolved": "4%"}, "mean coordination number": {"bar": "missed, with an error in a change of 13% (15% among films), against a bar of 10% and 69% for predicting no change", "least_change_taken_as_resolved": "17%"}}}, "atoms_in_the_cell": {"O": 68, "Si": 9, "Ta": 20}, "density_g_per_cm3": 6.058, "youngs_modulus_gpa": 101.33, "mean_coordination": 5.103, "mean_bond_length_angstrom": 1.858, "formation_energy_ev_per_atom": -3.032, "static_dielectric_constant": 13.76, "refractive_index": 1.942, "tauc_gap_ev": 4.858, "bulk_modulus_gpa": 73.013, "shear_modulus_gpa": 39.935, "electronic_dielectric_constant": 3.636, "hse06_gap_between_levels_at_gamma_ev": 4.941, "failures": [], "structure_from_the_learned_potential": {"cubic_cell_side_angstrom": 11.127, "positions_angstrom": {"O": [[5.831, 8.32, 7.174], [5.853, 1.362, 4.509], [1.598, 6.448, 5.076], [2.651, 8.676, 11.004], [8.552, 2.169, 4.405], [11.111, 10.021, 8.231], [9.847, 2.062, 2.183], [4.908, 0.536, 0.799], [8.974, 7.037, 3.198], [1.287, 3.031, 5.047], [7.234, 5.906, 7.814], [8.846, 8.235, 10.264], [3.754, 7.527, 8.618], [4.151, 10.889, 6.1], [0.089, 9.134, 11.029], [3.136, 8.502, 6.4], [0.881, 7.455, 9.152], [4.567, 7.156, 4.42], [9.441, 0.782, 8.834], [6.219, 7.217, 9.862], [8.818, 3.097, 0.093], [7.277, 10.319, 10.077], [5.305, 4.82, 1.773], [2.602, 0.553, 10.538], [10.86, 4.338, 1.182], [3.982, 6.386, 0.086], [1.828, 2.922, 0.089], [10.089, 1.893, 6.561], [5.359, 9.191, 0.345], [5.91, 11.071, 7.678], [2.415, 7.675, 2.715], [7.748, 8.875, 4.727], [4.259, 4.578, 4.201], [4.437, 10.694, 3.211], [6.728, 5.513, 4.386], [0.849, 1.795, 9.03], [8.076, 9.257, 1.7], [2.358, 10.257, 1.77], [5.536, 2.991, 7.15], [1.974, 5.14, 9.977], [2.345, 0.998, 3.913], [7.523, 1.468, 6.705], [3.296, 2.634, 8.971], [1.334, 0.75, 6.44], [3.535, 2.211, 6.091], [4.637, 5.085, 8.914], [4.043, 10.097, 9.166], [8.566, 4.354, 2.47], [7.325, 1.153, 2.285], [10.919, 8.782, 2.56], [2.227, 9.608, 4.326], [8.745, 6.534, 5.793], [10.49, 4.928, 4.436], [6.737, 4.439, 10.488], [4.924, 5.595, 6.472], [1.208, 6.695, 0.664], [7.201, 2.029, 9.422], [10.214, 8.967, 5.214], [6.92, 6.967, 1.105], [8.84, 4.175, 8.888], [10.917, 4.979, 7.14], [8.398, 9.9, 7.469], [4.389, 2.564, 2.517], [2.66, 4.573, 2.125], [8.53, 4.029, 6.118], [2.402, 4.591, 6.891], [9.292, 10.938, 3.447], [9.613, 7.378, 7.906]], "Si": [[2.805, 10.693, 3.312], [8.656, 2.393, 5.992], [9.505, 3.48, 1.48], [2.141, 1.68, 5.382], [2.184, 1.972, 9.963], [4.141, 4.153, 2.652], [5.216, 5.718, 4.873], [7.869, 3.397, 9.961], [8.759, 1.275, 3.087]], "Ta": [[8.654, 5.461, 4.05], [10.54, 8.594, 9.364], [2.583, 6.971, 9.964], [4.373, 9.524, 7.384], [5.41, 1.284, 6.278], [7.624, 0.293, 8.624], [1.247, 8.514, 1.434], [2.793, 7.801, 4.605], [7.241, 8.668, 0.092], [5.446, 1.029, 2.538], [8.816, 8.512, 6.264], [3.923, 3.843, 7.666], [9.124, 9.041, 3.318], [0.863, 4.774, 5.641], [5.579, 6.638, 8.135], [5.779, 5.819, 0.227], [3.836, 10.271, 11.043], [9.063, 5.441, 7.475], [11.054, 0.776, 7.791], [1.48, 4.705, 0.656]]}}, "structure_relaxed_by_dft": {"cubic_cell_side_angstrom": 11.078, "positions_angstrom": {"O": [[5.84, 8.296, 7.134], [5.849, 1.369, 4.461], [1.583, 6.419, 5.003], [2.621, 8.642, 10.913], [8.526, 2.169, 4.365], [0.017, 10.014, 8.2], [9.847, 2.035, 2.164], [4.861, 0.596, 0.751], [8.923, 6.98, 3.193], [1.306, 3.024, 5.004], [7.226, 5.926, 7.836], [8.8, 8.165, 10.245], [3.743, 7.549, 8.565], [4.144, 10.854, 6.037], [0.081, 9.148, 10.969], [3.142, 8.456, 6.334], [0.862, 7.451, 9.094], [4.577, 7.123, 4.379], [9.402, 0.817, 8.814], [6.158, 7.215, 9.863], [8.759, 3.013, 0.08], [7.253, 10.259, 10.059], [5.244, 4.768, 1.789], [2.524, 0.524, 10.444], [10.787, 4.321, 1.118], [3.899, 6.329, 0.107], [1.902, 2.914, 0.134], [10.068, 1.922, 6.524], [5.325, 9.181, 0.382], [5.896, 11.004, 7.629], [2.47, 7.662, 2.646], [7.693, 8.844, 4.725], [4.214, 4.532, 4.229], [4.446, 10.623, 3.175], [6.687, 5.435, 4.372], [0.837, 1.901, 8.993], [8.025, 9.203, 1.722], [2.355, 10.241, 1.738], [5.56, 3.015, 7.104], [1.906, 5.115, 9.903], [2.36, 1.005, 3.893], [7.51, 1.44, 6.667], [3.329, 2.614, 8.952], [1.354, 0.756, 6.429], [3.545, 2.212, 6.085], [4.591, 5.094, 8.918], [4.054, 10.076, 9.124], [8.509, 4.307, 2.427], [7.321, 1.14, 2.244], [10.875, 8.718, 2.558], [2.192, 9.57, 4.283], [8.693, 6.488, 5.773], [10.431, 4.871, 4.417], [6.704, 4.417, 10.451], [4.917, 5.584, 6.47], [1.179, 6.685, 0.645], [7.104, 2.005, 9.378], [10.171, 8.866, 5.203], [6.849, 6.915, 1.15], [8.787, 4.11, 8.831], [10.889, 4.943, 7.128], [8.4, 9.831, 7.507], [4.32, 2.525, 2.533], [2.602, 4.566, 2.172], [8.468, 4.02, 6.076], [2.418, 4.581, 6.85], [9.273, 10.875, 3.459], [9.581, 7.321, 7.876]], "Si": [[2.81, 10.654, 3.289], [8.628, 2.385, 5.952], [9.462, 3.436, 1.445], [2.155, 1.678, 5.362], [2.179, 1.986, 9.924], [4.077, 4.112, 2.677], [5.184, 5.683, 4.861], [7.809, 3.356, 9.911], [8.746, 1.253, 3.059]], "Ta": [[8.6, 5.384, 4.027], [10.47, 8.59, 9.317], [2.554, 6.936, 9.891], [4.362, 9.492, 7.342], [5.421, 1.292, 6.236], [7.591, 0.28, 8.606], [1.242, 8.495, 1.407], [2.794, 7.767, 4.544], [7.185, 8.599, 0.117], [5.437, 1.028, 2.501], [8.759, 8.444, 6.256], [3.929, 3.829, 7.634], [9.082, 8.974, 3.32], [0.87, 4.756, 5.61], [5.551, 6.628, 8.114], [5.712, 5.773, 0.247], [3.794, 10.247, 11.0], [9.034, 5.399, 7.446], [11.022, 0.817, 7.775], [1.471, 4.696, 0.653]]}}, "run_times": ["melt and quench on the learned potential PET-MAD-S 1.6 (with VASP's single points, to correct its pressure), 6 runs (97 atoms): 3,244 to 5,644 s each on 4 vCPUs (Intel Xeon).", "r²SCAN+rVV10 relaxation in VASP, 6 runs (97 atoms): 358 to 1,249 s each on 16 vCPUs (AMD EPYC, Intel Xeon).", "r²SCAN response to a field in VASP, 4 runs (97 atoms): 1,051 to 2,048 s each on 16 vCPUs (AMD EPYC, Intel Xeon).", "r²SCAN+rVV10 force constants in VASP, 4 runs (97 atoms): 510 to 907 s each on 16 vCPUs (AMD EPYC, Intel Xeon).", "r²SCAN+rVV10 elastic constants in VASP, 6 runs (97 atoms): 760 to 1,517 s each on 16 vCPUs (AMD EPYC, Intel Xeon).", "HSE06 levels in VASP, 4 runs (97 atoms): 183 to 282 s each on 16 vCPUs (AMD EPYC, Intel Xeon).", "r²SCAN optical spectrum in VASP, 4 runs (97 atoms): 427 to 927 s each on 16 vCPUs (AMD EPYC, Intel Xeon).", "r²SCAN response to a field in VASP (again, by damped steps, as the Born charges had missed their sum rule), 2 runs (97 atoms): 2,584 to 3,158 s each on 16 vCPUs (AMD EPYC)."]}